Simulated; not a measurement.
{"formula": "Pd5PtSn4", "space_group": "Immm", "property": "electric field gradients and quadrupole couplings", "method": {"name": "r²SCAN", "program": "our DFT code", "known_error": "These runs use's own PAW data, which differ from the ground state's."}, "notes": ["The gradients are for atoms at rest. Vzz is the tensor's principal value of largest size. A coupling is the size of eQVzz/h, for the isotope's tabulated quadrupole moment Q (Stone, IAEA, INDC(NDS)-0833, 2021). A site's number counts its element's sites in the structure's order.", "Spin–orbit coupling is left out, which can move the gradients at and beside Pt and Sn. In our tests it moved some heavy elements' by next to nothing, and Bi's in Bi₂Se₃ by over half.", "We haven't compared a gradient at Pt with measurement, so the known error doesn't cover it."], "caution": "Some of these results are doubtful; see the notes after them.", "values": {"sites": {"Pd1": {"Vzz_1e21_V_per_m2": -3.1, "asymmetry": 0.9, "isotope": "105Pd", "quadrupole_coupling_size_MHz": 49.5, "highest_NQR_line_MHz": 13.3}, "Pd2": {"Vzz_1e21_V_per_m2": -3.16, "asymmetry": 0.16, "isotope": "105Pd", "quadrupole_coupling_size_MHz": 50.4, "highest_NQR_line_MHz": 15.0}, "Pt": {"Vzz_1e21_V_per_m2": 3.41, "asymmetry": 0.81, "Vzz_axis": "along a"}, "Sn1": {"Vzz_1e21_V_per_m2": 23.1, "asymmetry": 0.12}, "Sn2": {"Vzz_1e21_V_per_m2": 12.0, "asymmetry": 0.44}}}, "structure": {"cell": {"a": 3.932, "b": 8.675, "c": 10.823}, "sites": [["Pd", "2a", 0, 0, 0], ["Pd", "8l", 0, 0.3001, 0.341], ["Pt", "2c", 0.5, 0.5, 0], ["Sn", "4g", 0, 0.298, 0], ["Sn", "4i", 0, 0, 0.2485]], "relaxed_in": "r²SCAN", "starting_structure": "a calculated one from the Alexandria database"}, "ground_state": {"method": "r²SCAN", "program": "our DFT code", "energy_above_hull_meV_per_atom": 93, "magnetic_order": "none"}, "notes_on_the_results": {"notes": ["By Löwdin's projections in our DFT code, Pt's d orbitals hold 9.09 electrons, and dxy + dx²−y² − (dxz + dyz)/2 − dz² is +0.02, with z along the axis of Vzz. These counts move charge from anions to cations, so they compare only between sites with like neighbours, and to about 0.03 electron. A positive imbalance makes Vzz more positive, but uneven p orbitals, which aren't counted, often outweigh it.", "The gradient at Pd1, Pd2 and Pt is what is left of large parts that cancel. In our repeats of gradients over 0.3 × 10²¹ V/m² that passed our other checks, our DFT code's and VASP's sizes differed by over a quarter at 3 of 36 sites of Pd.", "At Pd1, Pd2, Sn1 and Sn2, a coarser mesh of k-points may change the gradient by up to a quarter, or by 0.04 × 10²¹ V/m² where it is small.", "Where the asymmetry is near 1, Vzz's sign and axis say little."]}, "run_times": {"this_property": ["Our DFT code, r²SCAN single point with electric field gradients (10 atoms, 2,304 k-points): 57 s on 16 vCPUs (Intel Xeon).", "Our DFT code, r²SCAN single point with electric field gradients on a coarser k-mesh as a check (10 atoms, 1,080 k-points): 5.6 min on 4 vCPUs (Intel Xeon).", "Our DFT code, r²SCAN single point (10 atoms, 640 k-points): 20 s on 16 vCPUs (Intel Xeon).", "Together these used 43 vCPU-minutes."]}}